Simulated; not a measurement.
{"formula": "SrAgIn6", "space_group": "P4/mmm", "property": "orbital make-up of the electronic states", "method": {"name": "r²SCAN, with Löwdin's projections of the states", "program": "our DFT code", "known_error": "In our tests on 61 crystals, our DFT code and VASP agreed within 0.05 eV on a centre and 1 point on a share nine times in ten, but another choice of orbitals often changes a share by 10 to 60% of itself, and typically moves a centre by 0.1 eV, or by 0.3 for an early metal's d and 0.7 for a metal's p."}, "notes": ["Our DFT code projects the states on free atoms' orbitals, made orthogonal by Löwdin's method, and our own script averages over energy, so counts and shares are approximate.", "A shell's centre is the mean energy of the middle 80% of its filled states, over all its element's atoms, and its marks are the means around their 10% and 90% points. Its count includes its share of the bonds, so a formally empty shell has one too.", "Energies are from the Fermi level, and states are counted down to −12 eV, or −17 for In 5s and In 5p. A shell may have gaps between its marks, so its centre is a mean and needn't be a level. Weight in a distant band can pull a mark far out, and the centre too.", "Densities of states are of both spins, and are converged to about 5%, except beside narrow peaks and in dips. Those at the Fermi level are averaged over about 0.1 eV, so beside a steep edge they take in its tail.", "The rest of the states lies in shells that aren't named, such as most elements' outer s, or in no orbital, as between the atoms. Most metals' empty p shells aren't projected on, so their neighbours' counts and shares take in part of that weight.", "The empty d shell of Sr is projected on for the shares, and not for the counts.", "The d shell of Sr is wide enough to take in part of the neighbours' states, so its weight at the Fermi level can be too high.", "These states are calculated without spin–orbit coupling, which would split In 5p."], "values": {"filled_shells": {"Ag 4d": {"electrons_per_atom": 9.7, "centre_eV": -5.51, "lower_mark_eV": -6.2, "upper_mark_eV": -4.6}, "In 5s": {"electrons_per_atom": 1.1, "centre_eV": -5.83, "lower_mark_eV": -8.6, "upper_mark_eV": -1.9}, "In 5p": {"electrons_per_atom": 2.2, "centre_eV": -3.11, "lower_mark_eV": -7.2, "upper_mark_eV": -0.7}}, "states_at_the_fermi_level_per_eV_per_atom": 0.26, "mean_states_per_eV_per_atom_in_ranges_from_the_fermi_level": {"−1.5 to 0 eV": 0.36, "−0.3 to 0 eV": 0.3, "0 to 0.3 eV": 0.27, "0 to 1.5 eV": 0.39}, "shares_at_the_fermi_level_percent": {"In 5p": 63, "In 5s": 18, "Sr 4d": 12, "Ag 4d": 1, "the rest": 5}, "states_at_the_fermi_level_per_eV_per_atom_of_its_element": {"Sr 4d": 0.25, "Ag 4d": 0.027, "In 5s": 0.061, "In 5p": 0.22}}, "structure": {"cell": {"a": 4.931, "c": 8.945}, "sites": [["Sr", "1a", 0, 0, 0], ["Ag", "1b", 0, 0, 0.5], ["In", "2h", 0.5, 0.5, 0.1541], ["In", "4i", 0, 0.5, 0.3312]], "relaxed_in": "r²SCAN", "starting_structure": "a calculated one from the Alexandria database"}, "ground_state": {"method": "r²SCAN", "program": "our DFT code", "energy_above_hull_meV_per_atom": 2, "magnetic_order": "none"}, "notes_on_the_results": {"notes": ["Within 1.5 eV of the Fermi level the density of states, per eV and atom and averaged over about 0.1 eV, is highest (0.57) at +1.10 eV. Within 1.5 eV of the Fermi level it is lowest (0.26) at +0.05 eV."]}, "run_times": {"this_property": ["Our DFT code, r²SCAN single point with density of states, 2 runs (8 atoms, 196 k-points, 1,352-point k-mesh for the density of states): 14 to 18 s each on 16 vCPUs (AMD EPYC).", "Of these, the runs added for the analysis of the shells (methods run: r²SCAN) used 3.7 vCPU-minutes.", "Of these, the runs added for the analysis of the Fermi level (methods run: r²SCAN) used 4.8 vCPU-minutes.", "A calculation may also rest on runs that weren't added for it."]}}